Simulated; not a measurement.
{"formula": "La3Zn8", "space_group": "Immm", "property": "magnetic moments under pressure", "method": {"name": "r²SCAN, from cells of slightly less and more volume with the shape and atoms relaxed, at 0 K", "program": "dft", "known_error": "In our tests of r²SCAN on three strongly magnetic metals, the net moment's fall with pressure was within 12% of the measured one in two of them, but three times too small in YFe₂, and in 29 crystals whose d ln m/d ln V was 1 or more, another meta-GGA found no magnetic order in half, and typically differed by a factor of two in the rest."}, "caution": "The crystal's structure or ground state is in some doubt; see the notes after the results.", "structure": {"cell": {"a": 4.194, "b": 4.397, "c": 25.897}, "sites": [["La", "2a", 0, 0, 0], ["La", "4j", 0.5, 0, 0.3482], ["Zn", "4i", 0, 0, 0.2508], ["Zn", "4i", 0, 0, 0.45], ["Zn", "4j", 0.5, 0, 0.0988], ["Zn", "4j", 0.5, 0, 0.1966]], "relaxed_in": "r²SCAN", "starting_structure": "a calculated one from the Alexandria database"}, "values": {"log_moment_slope_with_log_volume": -0.37, "hydrostatic_bulk_modulus_GPa": 64.7}, "ground_state": {"method": "r²SCAN", "program": "dft", "energy_above_hull_meV_per_atom": 27, "magnetic_order": "ferromagnetic", "kind_of_order_is_decided_in_this_method": false}, "notes_on_the_results": {"notes": ["With 2% less and more volume (steps of 0.02 in ln V), and the shape and atoms relaxed, in the same magnetic order, the pressure changes by +1.35 and −1.24 GPa, which is a bulk modulus of 64.7 GPa. Each 1% of volume changes a by 0.47%, b by 0.29% and c by 0.25%.", "The integral of the spin density's size, which is 0.14 μB per atom, changes by +0.69% when squeezed and by −0.79% when stretched, so d ln m/d ln V is −0.37. The net moment changes by +0.011 and −0.012 μB per formula unit.", "The remaining notes are on the crystal's structure and ground state.", "The magnetic order is undecided, since the lowest states are too close to rank with confidence. DFT often gives a metal weak moments that the real one lacks, so this one's may not be real."]}, "run_times": {"this_property": ["r²SCAN relaxation in a fixed cell, 8 runs (11 atoms, 400 k-points, spin-polarised): from 19 s (1 step) to 70 s (3 steps) on 16 vCPUs, summing to 5.6 min."]}}